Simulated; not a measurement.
{"series": "On surfaces of ZrF₄, a metal atom takes 1 C₂H₅ in exchange for the surface's halide", "what_changes": "the face or the site", "about": "These values are gathered from the members' own records, and the series may have further members that aren't given here. A pair of members is compared in the methods that have both. The methods disagree on it if two put it in opposite orders, each by more than any stated margin, and it's otherwise too close to tell if one is within that margin. Signs are counted likewise. A percentage is null where the mean size is within the margin. Agreement between methods doesn't show that they're right.", "quantities": [{"quantity": "the energy to take up the last ligand from its acid, in eV", "methods_and_checks": ["A model of a step in thermal atomic layer etching. Materials and reagents are varied systematically, so this pair needn't be a known or workable etch. Each value is the energy of its equation's right side less the left, so a large positive one is a very unfavourable step. What isn't in square brackets is a gas. Each gas is the one written molecule, though some would condense or form dimers, as those of Al and Ga do strongly. Plane-wave PAW DFT, with no zero-point terms. Learned potentials proposed the structures, r²SCAN+rVV10 converged them, and any other method is a single point on those. RPBE has no dispersion term, so can put a state that dispersion binds, as it does a large adsorbed molecule, far too high. This sort missed our check against the temperatures at which chlorosilanes and TiCl₄ begin to etch fluoride powders, which tests only an order. Over 17 cases, the energy of an atom's whole removal from one flat face in r²SCAN+rVV10 put 28 of 38 like pairs (74%) in the measured order, where the mark was 75% and chance gives 50%. Those cases rest on seven slabs, and no other ligand or sort of surface was tested. With two or more ligands on the atom, one search alone can miss a far lower form. "], "members": [{"member": "amorphous ZrF₄", "note": "[surface] + C₂H₆ → [Zr with 1 C₂H₅] + HF. Its own record lists a doubt.", "r²SCAN+rVV10": 2.32, "HSE06-D3(BJ)": 2.11, "rev-vdW-DF2": 2.24, "RPBE": 2.38, "ωB97M-V": 2.34}, {"member": "β-ZrF₄(-111)", "note": "[surface] + C₂H₆ → [Zr with 1 C₂H₅] + HF.", "r²SCAN+rVV10": 2.36, "HSE06-D3(BJ)": 2.27, "rev-vdW-DF2": 2.35, "RPBE": 2.63, "ωB97M-V": 2.35}, {"member": "β-ZrF₄(100)", "note": "[surface] + C₂H₆ → [Zr with 1 C₂H₅] + HF.", "r²SCAN+rVV10": 2.12, "HSE06-D3(BJ)": 2.01, "rev-vdW-DF2": 2.15, "RPBE": 2.57, "ωB97M-V": 2.1}, {"member": "β-ZrF₄(100) with one added ZrF₄ unit", "note": "[surface] + C₂H₆ → [Zr with 1 C₂H₅] + HF. It starts from a rebuilt surface, 0.06 eV below the prepared one in r²SCAN+rVV10, in which the Zr atom has 6 F as neighbours. HSE06-D3(BJ), rev-vdW-DF2 and above all RPBE put the prepared surface below the rebuilt one, which shifts their values wherever only one side is rebuilt.", "r²SCAN+rVV10": 2.15, "HSE06-D3(BJ)": 1.86, "rev-vdW-DF2": 1.94, "ωB97M-V": 2.16}]}, {"quantity": "the energy for the atom to leave with its ligands, in eV", "methods_and_checks": ["A model of a step in thermal atomic layer etching. Materials and reagents are varied systematically, so this pair needn't be a known or workable etch. Each value is the energy of its equation's right side less the left, so a large positive one is a very unfavourable step. What isn't in square brackets is a gas. Each gas is the one written molecule, though some would condense or form dimers, as those of Al and Ga do strongly. Plane-wave PAW DFT, with no zero-point terms. Learned potentials proposed the structures, r²SCAN+rVV10 converged them, and any other method is a single point on those. RPBE has no dispersion term, so can put a state that dispersion binds, as it does a large adsorbed molecule, far too high. This sort missed our check against the temperatures at which chlorosilanes and TiCl₄ begin to etch fluoride powders, which tests only an order. Over 17 cases, the energy of an atom's whole removal from one flat face in r²SCAN+rVV10 put 28 of 38 like pairs (74%) in the measured order, where the mark was 75% and chance gives 50%. Those cases rest on seven slabs, and no other ligand or sort of surface was tested. With two or more ligands on the atom, one search alone can miss a far lower form. "], "members": [{"member": "amorphous ZrF₄", "note": "[Zr with 1 C₂H₅] → [vacancy] + ZrF₃(C₂H₅). Its own record lists a doubt.", "r²SCAN+rVV10": 3.08, "HSE06-D3(BJ)": 2.95, "rev-vdW-DF2": 2.53, "ωB97M-V": 3.05}, {"member": "β-ZrF₄(-111)", "note": "[Zr with 1 C₂H₅] → [vacancy] + ZrF₃(C₂H₅).", "r²SCAN+rVV10": 2.82, "HSE06-D3(BJ)": 2.47, "rev-vdW-DF2": 2.05, "RPBE": 0.31, "ωB97M-V": 2.8}, {"member": "β-ZrF₄(100)", "note": "[Zr with 1 C₂H₅] → [vacancy] + ZrF₃(C₂H₅).", "r²SCAN+rVV10": 3.77, "HSE06-D3(BJ)": 3.42, "rev-vdW-DF2": 2.8, "RPBE": 0.5, "ωB97M-V": 3.8}, {"member": "β-ZrF₄(100) with one added ZrF₄ unit", "note": "[Zr with 1 C₂H₅] → [vacancy] + ZrF₃(C₂H₅). It starts from a rebuilt surface, 0.06 eV below the prepared one in r²SCAN+rVV10, in which the Zr atom has 6 F as neighbours. HSE06-D3(BJ), rev-vdW-DF2 and above all RPBE put the prepared surface below the rebuilt one, which shifts their values wherever only one side is rebuilt.", "r²SCAN+rVV10": 2.39, "HSE06-D3(BJ)": 2.01, "rev-vdW-DF2": 1.65, "RPBE": -0.11, "ωB97M-V": 2.37}]}, {"quantity": "the energy of the whole removal from this site, in eV", "methods_and_checks": ["A model of a step in thermal atomic layer etching. Materials and reagents are varied systematically, so this pair needn't be a known or workable etch. Each value is the energy of its equation's right side less the left, so a large positive one is a very unfavourable step. What isn't in square brackets is a gas. Each gas is the one written molecule, though some would condense or form dimers, as those of Al and Ga do strongly. Plane-wave PAW DFT, with no zero-point terms. Learned potentials proposed the structures, r²SCAN+rVV10 converged them, and any other method is a single point on those. RPBE has no dispersion term, so can put a state that dispersion binds, as it does a large adsorbed molecule, far too high. This sort missed our check against the temperatures at which chlorosilanes and TiCl₄ begin to etch fluoride powders, which tests only an order. Over 17 cases, the energy of an atom's whole removal from one flat face in r²SCAN+rVV10 put 28 of 38 like pairs (74%) in the measured order, where the mark was 75% and chance gives 50%. Those cases rest on seven slabs, and no other ligand or sort of surface was tested. With two or more ligands on the atom, one search alone can miss a far lower form. "], "members": [{"member": "amorphous ZrF₄", "note": "[surface] + C₂H₆ → [vacancy] + ZrF₃(C₂H₅) + HF. Its own record lists a doubt.", "r²SCAN+rVV10": 5.41, "HSE06-D3(BJ)": 5.06, "rev-vdW-DF2": 4.77, "ωB97M-V": 5.38}, {"member": "β-ZrF₄(-111)", "note": "[surface] + C₂H₆ → [vacancy] + ZrF₃(C₂H₅) + HF.", "r²SCAN+rVV10": 5.18, "HSE06-D3(BJ)": 4.74, "rev-vdW-DF2": 4.4, "RPBE": 2.95, "ωB97M-V": 5.15}, {"member": "β-ZrF₄(100)", "note": "[surface] + C₂H₆ → [vacancy] + ZrF₃(C₂H₅) + HF.", "r²SCAN+rVV10": 5.89, "HSE06-D3(BJ)": 5.42, "rev-vdW-DF2": 4.95, "RPBE": 3.07, "ωB97M-V": 5.9}, {"member": "β-ZrF₄(100) with one added ZrF₄ unit", "note": "[surface] + C₂H₆ → [vacancy] + ZrF₃(C₂H₅) + HF. It starts from a rebuilt surface, 0.06 eV below the prepared one in r²SCAN+rVV10, in which the Zr atom has 6 F as neighbours. HSE06-D3(BJ), rev-vdW-DF2 and above all RPBE put the prepared surface below the rebuilt one, which shifts their values wherever only one side is rebuilt.", "r²SCAN+rVV10": 4.54, "HSE06-D3(BJ)": 3.86, "rev-vdW-DF2": 3.59, "ωB97M-V": 4.53}]}, {"quantity": "the energy to take up the last ligand from another reagent, in eV", "methods_and_checks": ["A model of a step in thermal atomic layer etching. Materials and reagents are varied systematically, so this pair needn't be a known or workable etch. Each value is the energy of its equation's right side less the left, so a large positive one is a very unfavourable step. What isn't in square brackets is a gas. Each gas is the one written molecule, though some would condense or form dimers, as those of Al and Ga do strongly. Plane-wave PAW DFT, with no zero-point terms. Learned potentials proposed the structures, r²SCAN+rVV10 converged them, and any other method is a single point on those. RPBE has no dispersion term, so can put a state that dispersion binds, as it does a large adsorbed molecule, far too high. This sort missed our check against the temperatures at which chlorosilanes and TiCl₄ begin to etch fluoride powders, which tests only an order. Over 17 cases, the energy of an atom's whole removal from one flat face in r²SCAN+rVV10 put 28 of 38 like pairs (74%) in the measured order, where the mark was 75% and chance gives 50%. Those cases rest on seven slabs, and no other ligand or sort of surface was tested. With two or more ligands on the atom, one search alone can miss a far lower form. "], "members": [{"member": "amorphous ZrF₄", "note": "[surface] + Zn(C₂H₅)₂ → [Zr with 1 C₂H₅] + ZnF(C₂H₅). Its own record lists a doubt.", "r²SCAN+rVV10": 1.01, "HSE06-D3(BJ)": 0.89, "rev-vdW-DF2": 0.97, "RPBE": 1.1, "ωB97M-V": 1.08}, {"member": "β-ZrF₄(-111)", "note": "[surface] + Zn(C₂H₅)₂ → [Zr with 1 C₂H₅] + ZnF(C₂H₅).", "r²SCAN+rVV10": 1.04, "HSE06-D3(BJ)": 1.06, "rev-vdW-DF2": 1.09, "RPBE": 1.35, "ωB97M-V": 1.09}, {"member": "β-ZrF₄(100)", "note": "[surface] + Zn(C₂H₅)₂ → [Zr with 1 C₂H₅] + ZnF(C₂H₅).", "r²SCAN+rVV10": 0.8, "HSE06-D3(BJ)": 0.79, "rev-vdW-DF2": 0.88, "RPBE": 1.29, "ωB97M-V": 0.83}, {"member": "β-ZrF₄(100) with one added ZrF₄ unit", "note": "[surface] + Zn(C₂H₅)₂ → [Zr with 1 C₂H₅] + ZnF(C₂H₅). It starts from a rebuilt surface, 0.06 eV below the prepared one in r²SCAN+rVV10, in which the Zr atom has 6 F as neighbours. HSE06-D3(BJ), rev-vdW-DF2 and above all RPBE put the prepared surface below the rebuilt one, which shifts their values wherever only one side is rebuilt.", "r²SCAN+rVV10": 0.83, "ωB97M-V": 0.9}]}, {"quantity": "the energy of the whole removal from this site by that reagent, in eV", "methods_and_checks": ["A model of a step in thermal atomic layer etching. Materials and reagents are varied systematically, so this pair needn't be a known or workable etch. Each value is the energy of its equation's right side less the left, so a large positive one is a very unfavourable step. What isn't in square brackets is a gas. Each gas is the one written molecule, though some would condense or form dimers, as those of Al and Ga do strongly. Plane-wave PAW DFT, with no zero-point terms. Learned potentials proposed the structures, r²SCAN+rVV10 converged them, and any other method is a single point on those. RPBE has no dispersion term, so can put a state that dispersion binds, as it does a large adsorbed molecule, far too high. This sort missed our check against the temperatures at which chlorosilanes and TiCl₄ begin to etch fluoride powders, which tests only an order. Over 17 cases, the energy of an atom's whole removal from one flat face in r²SCAN+rVV10 put 28 of 38 like pairs (74%) in the measured order, where the mark was 75% and chance gives 50%. Those cases rest on seven slabs, and no other ligand or sort of surface was tested. With two or more ligands on the atom, one search alone can miss a far lower form. "], "members": [{"member": "amorphous ZrF₄", "note": "[surface] + Zn(C₂H₅)₂ → [vacancy] + ZrF₃(C₂H₅) + ZnF(C₂H₅). Its own record lists a doubt.", "r²SCAN+rVV10": 4.09, "HSE06-D3(BJ)": 3.84, "rev-vdW-DF2": 3.51, "ωB97M-V": 4.12}, {"member": "β-ZrF₄(-111)", "note": "[surface] + Zn(C₂H₅)₂ → [vacancy] + ZrF₃(C₂H₅) + ZnF(C₂H₅).", "r²SCAN+rVV10": 3.86, "HSE06-D3(BJ)": 3.53, "rev-vdW-DF2": 3.14, "ωB97M-V": 3.89}, {"member": "β-ZrF₄(100)", "note": "[surface] + Zn(C₂H₅)₂ → [vacancy] + ZrF₃(C₂H₅) + ZnF(C₂H₅).", "r²SCAN+rVV10": 4.57, "HSE06-D3(BJ)": 4.21, "rev-vdW-DF2": 3.68, "RPBE": 1.79, "ωB97M-V": 4.64}, {"member": "β-ZrF₄(100) with one added ZrF₄ unit", "note": "[surface] + Zn(C₂H₅)₂ → [vacancy] + ZrF₃(C₂H₅) + ZnF(C₂H₅). It starts from a rebuilt surface, 0.06 eV below the prepared one in r²SCAN+rVV10, in which the Zr atom has 6 F as neighbours. HSE06-D3(BJ), rev-vdW-DF2 and above all RPBE put the prepared surface below the rebuilt one, which shifts their values wherever only one side is rebuilt.", "r²SCAN+rVV10": 3.22, "HSE06-D3(BJ)": 2.65, "rev-vdW-DF2": 2.33, "ωB97M-V": 3.27}]}]}